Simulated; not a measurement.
{"formula": "Fe3Rh3Ir2", "space_group": "Pmmm", "property": "altermagnetism and spin splitting", "method": {"name": "r²SCAN", "program": "dft", "known_error": "Its classing of a given order agreed with a second analysis for all 137 antiferromagnets in our tests, so it is as sure as the calculated order and structure."}, "notes": ["The values leave out spin–orbit coupling.", "The remaining notes are on the crystal's structure and ground state.", "r²SCAN puts the magnetic metals Cr, Fe and Co too low in energy beside many of their compounds, so one that has been made can seem unstable, most of all where that element is among its competing phases.", "r²SCAN can give a metal moments that are too large, or that the real one lacks, and can choose the wrong order."], "structure": {"cell": {"a": 3.866, "b": 3.878, "c": 7.153}, "sites": [["Fe", "1a", 0, 0, 0], ["Fe", "1c", 0, 0, 0.5], ["Fe", "1f", 0.5, 0.5, 0], ["Rh", "1h", 0.5, 0.5, 0.5], ["Rh", "2r", 0, 0.5, 0.2412], ["Ir", "2s", 0.5, 0, 0.2411]], "relaxed_in": "r²SCAN", "starting_structure": "a calculated one from the Alexandria database"}, "values": {"is_altermagnet": false, "largest_spin_moment_within_a_sphere_μB": 3.32}, "ground_state": {"method": "r²SCAN", "program": "dft", "energy_above_hull_meV_per_atom": 71, "magnetic_order": "antiferromagnetic"}, "notes_on_the_results": {"notes": ["In the calculated order, spins are opposed in half of the Fe1–Fe3 pairs at 2.74 Å and in none of the Fe1–Fe2 pairs at 3.58 Å. An element's sites are numbered as they come in the structure. The real crystal's pattern can be another.", "It isn't an altermagnet, since a translation takes one spin's atoms to the other's, which makes the two spins' bands the same at every k-point. None of the orders that were searched is one."]}}